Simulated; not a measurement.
{"formula": "Sr2Ni3Zn2", "space_group": "C2/m", "property": "relaxed structure and formation energy", "method": {"name": "r²SCAN", "program": "dft", "known_error": "On alloys and other crystals with few anions or none in our tests, it missed measured formation enthalpies by 0.05 eV per atom and volumes by 1.5% on average. Its competing phases and elements may have used any of our builds. Put on one zero, their energies agreed within 0.13 meV per atom in nine of ten, but about one magnetic run in fifty ended in another state."}, "notes": ["A learned potential took the relaxation's first steps, and DFT finished it. No distortion of lower symmetry was looked for, except any that an order of spins or orbitals brings, so the crystal may be unstable against one.", "The hull is built from a list of measured and predicted phases of these elements, in the same method. Most of those were relaxed by a learned potential and then loosely by DFT, which in a few left the potential's cell as it was.", "In our tests the cohesive energies of 22 transition metals missed by 0.4 eV per atom on average, and a compound carries its elements' errors in proportion.", "The states at the Fermi level are averaged over about 0.1 eV.", "A label such as Ni1 counts that element's sites, in the structure's order.", "The formation energy is relative to fcc Sr (ferromagnetic in r²SCAN, unlike the real metal; the moments lower that metal by about 8 meV per Sr atom), ferromagnetic fcc Ni and hcp Zn.", "Our list of phases has no other structure of this formula, so none was compared."], "structure": {"cell": {"a": 11.164, "b": 4.094, "c": 6.531, "beta": 103.16}, "sites": [["Sr", "4i", 0.3245, 0, 0.2881], ["Ni", "2a", 0, 0, 0], ["Ni", "4i", 0.0485, 0, 0.3653], ["Zn", "4i", 0.418, 0, 0.816]], "relaxed_in": "r²SCAN", "before_relaxation": {"source": "a calculated one from the Alexandria database", "space_group": "C2/m", "cell": {"a": 11.187, "b": 4.134, "c": 6.631, "beta": 103.19}, "sites": [["Sr", "4i", 0.3267, 0, 0.2885], ["Ni", "2a", 0, 0, 0], ["Ni", "4i", 0.0505, 0, 0.3661], ["Zn", "4i", 0.4139, 0, 0.816]]}}, "values": {"formation_energy_eV_per_atom": -0.124, "energy_above_hull_meV_per_atom": 55, "cohesive_energy_eV_per_atom": 3.05, "band_gap_eV": 0.0, "states_at_fermi_level_per_eV_per_atom": 0.55, "unenhanced_sommerfeld_coefficient_mJ_per_K2_per_mol_of_atoms": 1.3, "density_g_per_cm3": 5.51, "volume_Å3_per_atom": 20.76, "magnetic_order": "none", "dimensions_of_bonding": 3, "is_polar": false, "nearest_neighbours_Å": {"Ni–Ni": 2.27, "Ni–Zn": 2.44, "Sr–Zn": 3.1}, "neighbours": {"Sr": "5 Zn at 3.10 to 3.47 Å and 8 Ni (5 at 3.14 to 3.23 and 3 at 3.64 to 3.68 Å)", "Ni1": "2 Ni at 2.32 Å, 4 Zn at 2.44 Å and 6 Sr (4 at 3.64 and 2 at 3.68 Å)", "Ni2": "2 Ni at 2.27 and 2.32 Å, 2 Zn at 2.44 Å and 5 Sr (2 at 3.14, 2 at 3.18 and 1 at 3.23 Å)", "Zn": "4 Ni at 2.44 Å, 1 Zn at 2.67 Å and 5 Sr at 3.10 to 3.47 Å"}, "lowest_mixture_of_other_formulas": [{"formula": "SrNi2Zn", "space_group": "R-3m", "share_of_atoms": 0.667, "formation_energy_eV_per_atom": -0.17, "structure_is_from": "OQMD"}, {"formula": "Sr2NiZn", "space_group": "R3m", "share_of_atoms": 0.191, "formation_energy_eV_per_atom": -0.148, "structure_is_from": "Alexandria"}, {"formula": "SrNi2Zn3", "space_group": "Cmcm", "share_of_atoms": 0.143, "formation_energy_eV_per_atom": -0.267, "structure_is_from": "OQMD"}], "energy_above_that_mixture_meV_per_atom": 55}, "notes_on_the_results": {"notes": ["No lower state came from starting with parallel or opposed spins. The relaxation ended with a net 0.09 μB in its cell of 7 atoms, which counts as only a trace, so the final run had no spin."]}, "run_times": {"relaxation_and_ground_state": ["The learned potential PET-OMat, first guess at the structure, which DFT may not use (7 atoms): 17 s on 4 vCPUs (Intel Xeon).", "r²SCAN single point, 10 runs (7 atoms): from 9 s (288 k-points, light settings) to 35 s (240 k-points, spin-polarised, light settings) on 4 vCPUs (AMD EPYC), summing to 3.0 min.", "r²SCAN single point, 5 runs: from 7 s (7 atoms, 672 k-points) to 20 s (14 atoms, 144 k-points, spin-polarised, light settings) on 16 vCPUs (AMD EPYC), summing to 70 s.", "r²SCAN relaxation (7 atoms, 288 k-points, spin-polarised, 5 steps): 23 s on 16 vCPUs (AMD EPYC).", "r²SCAN single point with band energies (7 atoms, 300 k-points, bands at 418 k-points): 12 s on 16 vCPUs (AMD EPYC).", "Together these used 41 vCPU-minutes."]}}